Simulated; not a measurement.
{"formula": "YBiCr2O6", "space_group": "R3", "property": "magnetic ground state among collinear orders", "method": {"name": "r²SCAN+U (U = 1 eV on Cr)", "program": "dft", "known_error": "On oxides and halides with a U in our tests, it told rightly whether a magnet has a net moment or is an antiferromagnet in 158 of 184, missed measured ordered moments by 0.3 μB on average, and gave an order to 10 of 11 that really have none. Its competing phases and elements may have used one too. Put on one zero, their energies agreed within 0.13 meV per atom in nine of ten, but about one magnetic run in fifty ended in another state."}, "notes": ["The moments are spins alone, and a site's is that within a sphere whose radius is about 0.4 of its atom's shortest bond.", "A label such as Cr1 counts that element's sites, in the structure's order.", "The values with spin–orbit coupling rest on a further run, with no atom moved and the spins started along c. All the others leave it out.", "In our tests on oxides, the gap in r²SCAN with a U missed measured ones by 0.5 eV on average, and was about as often too wide as too narrow.", "With spin–orbit coupling a gap in r²SCAN+U is usually too narrow, so it needn't be nearer the real one than the gap without."], "caution": "Some of these results are doubtful; see the notes after them.", "values": {"magnetic_order": "ferrimagnetic", "kind_of_order_is_decided_in_this_method": true, "net_moment_μB_per_formula_unit": 0.0, "site_moments_μB": {"Cr1": 2.39, "Cr2": -2.38}, "with_spin_orbit": {"sizes_of_spin_moments_μB": {"Cr": 2.38}}, "without_it_on_the_same_k_points": {"sizes_of_spin_moments_μB": {"Cr": 2.38}}, "list_of_orders": [{"order": "the ground state's order (spins opposed in all of the Cr1–Cr2 pairs at 3.86 Å and none of the Cr1–Cr1 pairs at 5.46 Å)", "energy_meV_per_magnetic_atom": -24}, {"order": "spins opposed in half of the Cr1–Cr2 pairs at 3.86 Å and all of the Cr1–Cr1 pairs at 5.46 Å", "energy_meV_per_magnetic_atom": -19.5}, {"order": "spins opposed in 2/3 of the Cr1–Cr2 pairs at 3.86 Å and 2/3 of the Cr1–Cr1 pairs at 5.46 Å", "energy_meV_per_magnetic_atom": -16.2}, {"order": "parallel spins", "energy_meV_per_magnetic_atom": 0}]}, "structure": {"cell": {"a": 5.466, "c": 13.326}, "sites": [["Y", "3a", 0, 0, 0], ["Bi", "3a", 0, 0, 0.5001], ["Cr", "3a", 0, 0, 0.2287], ["Cr", "3a", 0, 0, 0.7293], ["O", "9b", 0.0823, 0.7335, 0.3036], ["O", "9b", 0.098, 0.3455, 0.8051]], "relaxed_in": "r²SCAN+U (U = 1 eV on Cr)", "starting_structure": "a calculated one from the Alexandria database"}, "ground_state": {"method": "r²SCAN+U", "program": "dft", "energy_above_hull_meV_per_atom": 49}, "notes_on_the_results": {"notes": ["By their coarse meshes of k-points, the list's energies can be several meV off.", "Its opposed Cr moments are equal, as in an antiferromagnet, and it counts as ferrimagnetic only because no symmetry relates their sites. Spins are opposed in all of the Cr1–Cr2 pairs at 3.86 Å and in none of the Cr1–Cr1 pairs at 5.45 Å. The pairs that O bridges at over 140° are Cr–O–Cr at 3.86 Å (150 to 155°), all opposed.", "This is the lowest state found from nine collinear starts. The list's distances and energies, per Cr, are from rougher runs with fewer k-points, on the structure relaxed from parallel spins. With the two compared states relaxed and with the full k-points, this state lies 26 meV per Cr below parallel spins. The list leaves out further states, from −13.6 up."]}}